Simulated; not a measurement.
{"formula": "LiYO2", "space_group": "P2_1/c", "property": "dielectric response", "method": {"name": "r²SCAN perturbation theory, at 0 K", "program": "dft", "known_error": "In our tests against measurements, in r²SCAN, electronic permittivities of main-group and closed-shell compounds were typically 4% too high (65 crystals), and static ones under 20 were 4% off (85, mostly measured at room temperature)."}, "notes": ["The indices and the reflectance, at normal incidence, hold well below the gap and above the vibrations, and the polarisability is by Clausius and Mossotti's relation. A single permittivity is a mean over directions, and the single index and the reflectance follow from the mean electronic permittivity. The principal indices are listed lowest first, and the birefringence is their spread.", "Tensors have x along a and y in the plane of a and b, and a Born tensor is that of the atom at its site's listed position, with a row for each direction of the field. An element's sites are numbered in the structure's order.", "The listed frequencies are harmonic, at Γ and transverse, with each degenerate set given once. Stability away from Γ wasn't calculated.", "The remaining notes are on the crystal's structure and ground state.", "A real form can lie above another if it is made at high pressure or temperature. DFT can also misrank two forms, as r²SCAN puts rutile above anatase, and hcp Co above bcc.", "The gap in r²SCAN is typically 20 to 30% too narrow, by our tests."], "caution": "The crystal's structure or ground state is in some doubt; see the notes after the results.", "structure": {"cell": {"a": 6.2, "b": 6.099, "c": 6.31, "beta": 119.65}, "sites": [["Li", "4e", 0.203, 0.1596, 0.4259], ["Y", "4e", 0.2693, 0.6321, 0.5254], ["O", "4e", 0.0487, 0.6063, 0.7371], ["O", "4e", 0.4839, 0.1772, 0.1458]], "relaxed_in": "r²SCAN", "starting_structure": "a calculated one from the Materials Project"}, "values": {"static_permittivity": 12.1, "electronic_permittivity": 3.46, "ionic_permittivity": 8.65, "refractive_index": 1.86, "principal_refractive_indices": [1.847, 1.853, 1.877], "birefringence": 0.031, "reflectance_below_the_gap": 0.09, "electronic_polarisability_Å3_per_formula_unit": 5.57, "static_permittivity_tensor": [[13.8, 0, -2.4], [0, 10.5, 0], [-2.4, 0, 12.0]], "electronic_permittivity_tensor": [[3.48, 0, -0.04], [0, 3.41, 0], [-0.04, 0, 3.48]], "born_charges_e": [{"site": "Li", "mean": 1.0, "tensor": [[1.0, -0.02, 0.04], [-0.01, 1.02, 0.08], [0.04, 0.07, 0.99]]}, {"site": "Y", "mean": 3.6, "tensor": [[3.57, -0.05, 0.06], [0.02, 3.58, 0.18], [0.03, -0.11, 3.64]]}, {"site": "O1", "mean": -2.27, "tensor": [[-2.25, -0.33, -0.08], [-0.33, -2.23, -0.68], [-0.07, -0.61, -2.33]]}, {"site": "O2", "mean": -2.33, "tensor": [[-2.32, -0.38, -0.02], [-0.38, -2.37, -0.69], [-0.01, -0.79, -2.3]]}], "infrared_active_frequencies_cm-1": [120, 146, 216, 231, 233, 267, 294, 315, 315, 334, 360, 392, 396, 424, 434, 449, 461, 488, 567, 586, 624], "permittivity_that_each_adds": [0.08, 0.88, 0.05, 0.08, 0.29, 0.05, 2.68, 1.15, 1.14, 0.21, 0.05, 0.1, 0.3, 0.31, 0.07, 0.27, 0.3, 0.42, 0.12, 0.04, 0.04], "other_optical_frequencies_cm-1": [120, 138, 143, 177, 190, 195, 211, 254, 269, 284, 294, 347, 366, 386, 391, 421, 448, 461, 470, 479, 512, 567, 583, 635], "highest_polar_longitudinal_frequency_cm-1": 713}, "ground_state": {"method": "r²SCAN", "program": "dft", "energy_above_hull_meV_per_atom": 15, "magnetic_order": "none"}, "notes_on_the_results": {"notes": ["Of the 8.65 that the ions add to the mean permittivity, 2.68 comes from the vibration at 294 cm⁻¹ (kinetic energy 74% O and 25% Y), 1.15 from that at 315 cm⁻¹ (72% O and 20% Y) and 1.14 from that at 315 cm⁻¹ (71% O and 25% Y). The lowest vibration that adds 0.1 or more is at 146 cm⁻¹ (48% Li, 42% Y and 11% O), and adds 0.88. The polar vibrations' mean frequency, weighted by what each adds and taken over inverse squares, is 271 cm⁻¹.", "The lowest optical vibration's kinetic energy is 73% Y and 19% Li, and the highest one's 81% O and 17% Li.", "The structure's symmetry forbids piezoelectricity.", "The remaining notes are on the crystal's structure and ground state.", "The crystal lies 15 meV per atom above another structure of this formula, one built by analogy with a form of LiDyO₂, in space group Pnma."]}, "run_times": {"this_property": ["r²SCAN DFPT Γ-point phonons, permittivity and Born charges with their ground state (16 atoms, 48 k-points, further k-points of its own for the field's response): 25 s on 16 vCPUs (AMD EPYC)."]}}